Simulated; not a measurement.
{"step": "HCOOH* → HCOO* + H*", "covered_by": "PhEt*, 2 in the cell, or 1.3 a nm²", "abbreviations": {"PhEt": "ethylbenzene, C8H10"}, "face": "Ru(0001)", "about": "Part of a network of reactions for the thermal atomic layer deposition of Ru on itself. The slab was cut from the crystal at rev-vdW-DF2's lattice (a = 2.711, c = 4.276 Å), and is 6.4 Å thick, with its lowest 50% of atoms held. In rev-vdW-DF2's tests of this slab with Cl, CO and an adatom, a finer k-mesh than the energies' moved an energy of adsorption by up to 0.01 eV (0.5%), a wider cell (where the site was the same) by 0.01 eV (0.6%), and more held layers by 0.07 eV (3.3%), where the percentages are of those energies' mean size.", "method": "Plane-wave PAW DFT in our DFT code. rev-vdW-DF2 made the structures and vibrations, from starts that learned potentials proposed, and r²SCAN+rVV10, optB88-vdW and RPBE are single points on those structures. optB88-vdW is close kin to rev-vdW-DF2, so their agreement shows little. RPBE has no dispersion, so it binds large fragments too weakly, to the slab and to each other. A star marks what is adsorbed. Energies are electronic, with no zero-point energy unless they say so. PET-MAD ran with D3 dispersion. The slab is Ru100, with its lowest 50 atoms held, in a cell of 1.59 nm² by 25 Å, with a dipole correction. Its k-mesh is 2×2 shifted for structures and 3×3 shifted for energies, which are extrapolated from a Gaussian smearing of 0.2 eV. Each energy had a search for lower electronic states. rev-vdW-DF2's also tested for a magnet, and the other methods have spin only where it found one. In a bond or a structure the slab's atoms are marked (s) and the layer's (l), and z is from the slab's highest atom under the layer alone. Atoms count as bonded within 1.22 times the sum of their covalent radii plus 0.1 Å, and hollows of different stacking aren't told apart. Wavenumbers are with the slab held still, so by the reduced mass the stretch of a bond to one of its atoms is too low, by up to about half where that atom is much the lighter. The layer is held still too, so the stretch of a heavy atom's bond to one of its light atoms can be several times too low. The layer's copies are spectators, and whatever the equation names is added to them. Every structure has that same count, which stay whole on the slab but are arranged anew, and its energy is taken against the layer alone, as its own search arranged it, which needn't be the lowest way. What is added can squeeze the spectators into the rest of a small cell, which can cost more than on a wide face at this coverage. Only a metal atom that is added, bare or in a complex, may bond to spectators, and not if one of its ligands is their like. Any other bond to one counts as another species, and so as another step. Whether such a layer would form, or last at a process's temperature, isn't tested here. Each reactant and product is at its lowest found, in a cell of its own with the whole layer.", "the_layer_alone_in_rev-vdW-DF2": {"copies_by_their_bonds": {"C to 1 Ru (×5)": 2}}, "search": "The learned potential PET-MAD began 18 scans and 40 guesses with the bonds half made, tried tops in 64 further arrangements of the spectators, and refined the lowest. DFT tried 3 of its lowest paths, and a lower one may exist. Moves between sites, of the spectators too, are taken to be faster than the step.", "known_errors": ["Against 15 barriers of small molecules on Ru, Rh, Ir and NiAl, derived from measurements (three are those of functionals that match molecular beams, one of them RPBE), the mean absolute error was 0.41 eV (46% of the mean size) in rev-vdW-DF2, 0.50 (55%) in r²SCAN+rVV10, 0.35 (39%) in optB88-vdW and 0.16 (18%) in RPBE. On average rev-vdW-DF2 put the 7 from the gas 0.56 eV (77%) too low, the 5 splittings on the surface 0.29 eV (31%) too low and the 3 recombinations 0.28 eV (22%) too high. In rev-vdW-DF2, 29 differences between them of over 0.2 eV (0.87 on average) were 58% off, and 86% had the right sign. So rev-vdW-DF2 missed our pass mark (0.2 eV and 25%, with differences under 50% off and 85% right in sign). RPBE met it. Trends between faces are barely tested. No measured case had a halogen, a precursor or a large ligand, or was on Mo or a silicide.", "That check is of clean faces. Among spectators only two values were checked, water's binding among O on Ru and CO's barrier to burning among O on Rh (with 0.44 of a layer, against the measured 0.5), and the mean absolute error was 0.18 eV (20% of the mean size) in rev-vdW-DF2, 0.33 (37%) in r²SCAN+rVV10, 0.18 (21%) in optB88-vdW and 0.27 (30%) in RPBE. These are too few for a pass.", "A lower arrangement may exist. A fragment that is no step's reactant has seldom had such a start.", "Of 161 random states and tops on covered faces, a search twice as long from another seed found one lower by over 0.1 eV for 29 (18%), by 1.12 eV at most, and only a higher one for 25. It found one for 1 of the 2 that had none.", "In 14 random cases with no spin in the narrower cells, VASP's r²SCAN+rVV10 gave the saddles' heights over their two ends within 0.008 eV of this program's on average (1.0% of their mean size), and 0.04 eV at worst."], "outcome": "The top is a saddle that was converged on DFT's forces, with a negative curvature along its mode. DFT relaxations from its two sides gave the structures before and after it. Those could stop at 0.05 eV/Å, so either may be a shelf and no true minimum.", "top_above_the_reactants_eV": {"covered": {"rev-vdW-DF2": 0.2, "r²SCAN+rVV10": 0.21, "optB88-vdW": 0.21, "RPBE": 0.33, "range": "0.13 eV, 55% of their mean size (0.01 eV without RPBE)"}, "clean": {"rev-vdW-DF2": 0.31, "r²SCAN+rVV10": 0.32, "optB88-vdW": 0.33, "RPBE": 0.39}}, "top_above_the_free_molecule_eV": {"covered": {"rev-vdW-DF2": -0.53, "r²SCAN+rVV10": -0.68, "optB88-vdW": -0.57, "RPBE": 0.3, "range": "0.98 eV, 188% of their mean size (0.15 eV without RPBE)", "signs": "differ, but only by RPBE's"}, "clean": {"rev-vdW-DF2": -0.53, "r²SCAN+rVV10": -0.7, "optB88-vdW": -0.54, "RPBE": 0.2}}, "top_above_the_products_eV": {"covered": {"rev-vdW-DF2": 1.44, "r²SCAN+rVV10": 1.61, "optB88-vdW": 1.45, "RPBE": 1.29, "range": "0.32 eV, 22% of their mean size (0.17 eV without RPBE)"}, "clean": {"rev-vdW-DF2": 1.39, "r²SCAN+rVV10": 1.55, "optB88-vdW": 1.39, "RPBE": 1.24}}, "reaction_energy_eV": {"covered": {"rev-vdW-DF2": -1.24, "r²SCAN+rVV10": -1.4, "optB88-vdW": -1.23, "RPBE": -0.96, "range": "0.44 eV, 36% of their mean size (0.17 eV without RPBE)", "signs": "agree"}, "clean": {"rev-vdW-DF2": -1.07, "r²SCAN+rVV10": -1.23, "optB88-vdW": -1.06, "RPBE": -0.86}}, "rise_of_the_top_from_the_clean_face_eV": {"rev-vdW-DF2": 0.0, "r²SCAN+rVV10": 0.01, "optB88-vdW": -0.03, "RPBE": 0.1, "range": "0.13 eV, of values near zero (0.04 eV without RPBE)", "signs": "too near zero to tell"}, "rates": {"about": "By transition-state theory, at kT/h over the highest in free energy of the top and the two sides, with no tunnelling, diffusion or count of equivalent paths. Where two fragments meet, a constant is per site, and is to be multiplied by both coverages. The adsorbate's atoms vibrate harmonically on a rigid slab, with imaginary modes and those under 50 cm⁻¹ raised to that, which understates the entropy of what is loosely bound. They leave out the layer's own vibrations and the entropy of its arrangements.", "°C": [200, 300, 400], "forward": {"rev-vdW-DF2_zero_point_change_to_the_top_eV": -0.17, "rev-vdW-DF2_prefactor_over_the_top_at_300_°C_per_s": "4.8e+12", "log10_rate_constant_per_s": {"rev-vdW-DF2": [12.3, 12.4, 12.5], "r²SCAN+rVV10": [12.2, 12.4, 12.5], "optB88-vdW": [12.2, 12.3, 12.4], "RPBE": [10.9, 11.3, 11.6], "range": [1.4, 1.1, 0.9], "range_without_RPBE": [0.1, 0.1, 0.1]}}, "backward": {"rev-vdW-DF2_zero_point_change_to_the_top_eV": -0.09, "rev-vdW-DF2_prefactor_over_the_top_at_300_°C_per_s": "3.2e+13", "log10_rate_constant_per_s": {"rev-vdW-DF2": [-1.0, 1.6, 3.4], "r²SCAN+rVV10": [-2.9, 0.1, 2.1], "optB88-vdW": [-1.1, 1.5, 3.4], "RPBE": [0.5, 2.9, 4.5], "range": [3.4, 2.8, 2.4], "range_without_RPBE": [1.9, 1.5, 1.3]}}, "from_the_gas": {"about": "Of an ideal gas that is trapped at every collision, and then either leaves or takes this step, on 15 sites a nm². It assumes a free way to where the path begins, which may be a ready hole in the layer, so the real chance may be orders of magnitude lower.", "collisions_per_site_and_s_at_10_Pa": [12000.0, 11000.0, 10000.0], "log10_chance_per_collision_if_the_way_in_is_free": {"rev-vdW-DF2": [0.0, 0.0, 0.0], "r²SCAN+rVV10": [0.0, 0.0, 0.0], "optB88-vdW": [0.0, 0.0, 0.0], "RPBE": [-5.5, -5.1, -4.8], "range": [5.5, 5.1, 4.8], "range_without_RPBE": [0.0, 0.0, 0.0]}}}, "in_rev-vdW-DF2": {"apart": {"HCOOH*": "O to 1 Ru", "H*": "H to 3 Ru", "HCOO*": "O to 1 Ru (×2)"}, "along_the_path": {"before": {"eV_against_the_top_on_the_structures_mesh": -0.16, "parting_O4–H5_Å": 1.04, "bonded": "O to 1 Ru"}, "top": {"eV_against_the_top_on_the_structures_mesh": 0.0, "parting_O4–H5_Å": 1.35, "bonded": "O to 1 Ru; H to 1 Ru"}, "after": {"eV_against_the_top_on_the_structures_mesh": -1.34, "parting_O4–H5_Å": 4.09, "bonded": "O to 1 Ru (×2); H to 3 Ru"}}, "at_the_top": {"bonds_to_the_slab_Å": {"O1–Ru(s)": [2.15], "H5–Ru(s)": [2.01]}, "own_bonds_Å": {"O1–C2": 1.26, "C2–H3": 1.11, "C2–O4": 1.27}, "bader_charge_e": -0.42, "bader_charges_e": {"O1": -1.13, "C2": 1.57, "H3": 0.06, "O4": -1.09, "H5": 0.17}, "work_function_eV": {"the_layer_alone": 3.92, "with_it": 3.85}, "wavenumbers_cm-1": "1039i 73 85 117 228 288 296 640 686 863 960 1289 1329 1551 2897", "to_the_nearest_spectators_Å": ["O4–H(l) 2.34", "O1–H(l) 2.81"], "structure_Å": "O1 0.00 0.00 2.13; C2 0.03 -0.93 2.98; H3 0.12 -0.61 4.04; O4 -0.02 -2.18 2.77; H5 -0.05 -2.40 1.44; Ru(s) -0.10 -0.24 0.00; Ru(s) 1.27 -2.64 -0.06; H(l) -2.19 -3.00 2.43; H(l) -2.08 1.85 2.53"}}, "notes": ["Some of the clean face's values are from a cell of another width."], "doubts": ["The barrier to getting through the layer from the gas has no estimate here, and may be what limits this step."], "run_times": ["a search for a fragment's layers with the learned potential PET-MAD (208 atoms): 3,954 s on 16 vCPUs (AMD EPYC).", "anneals by molecular dynamics, and relaxations with a learned potential, and not DFT (136 atoms): 114 s on one shared H100.", "relaxations with a learned potential, and not DFT (136 atoms): 2 s on one shared H100.", "rev-vdW-DF2 relaxation of a slab in our DFT code, 4 runs (136 atoms): 252 to 344 s each on 16 vCPUs (AMD EPYC).", "rev-vdW-DF2 single point on a slab in our DFT code, with a search for lower electronic states, 3 runs (136 to 141 atoms): 80 to 973 s each on 16 vCPUs (AMD EPYC).", "a search for a fragment's poses with the learned potential PET-MAD (105 atoms): 618 s on 16 vCPUs (AMD EPYC).", "a search for a step's saddles with the learned potential PET-MAD, 2 runs (105 to 141 atoms): 1,707 to 1,973 s each on 16 vCPUs (AMD EPYC, Intel Xeon).", "a search for a fragment's poses among spectators with the learned potential PET-MAD (141 atoms): 639 s on 16 vCPUs (AMD EPYC).", "rev-vdW-DF2 search for a saddle and its ends in our DFT code, with the learned potential PET-MAD choosing the steps (141 atoms): 2,170 s on 16 vCPUs (AMD EPYC).", "r²SCAN+rVV10 single point on a slab in our DFT code, with a search for lower electronic states, 2 runs (136 to 141 atoms): 437 to 783 s each on 16 vCPUs (AMD EPYC, Intel Xeon).", "optB88-vdW single point on a slab in our DFT code, with a search for lower electronic states, 2 runs (136 to 141 atoms): 120 to 145 s each on 16 vCPUs (AMD EPYC).", "RPBE single point on a slab in our DFT code, with a search for lower electronic states, 2 runs (136 to 141 atoms): 109 to 193 s each on 16 vCPUs (AMD EPYC, Intel Xeon).", "rev-vdW-DF2 force constants of an adsorbate by finite differences in our DFT code (141 atoms): 4,230 s on 16 vCPUs (Intel Xeon)."]}